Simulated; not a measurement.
{"formula": "SrAlPuO6", "space_group": "P-31c", "property": "magnetic ground state among collinear orders", "method": {"name": "r²SCAN", "program": "dft", "known_error": "On compounds of Ce, Yb and the actinides in our tests, it told rightly whether a magnet has a net moment or is an antiferromagnet in 29 of 41, and gave moments to 30 of 43 that have no magnetic order."}, "notes": ["The moments are spins alone, and a site's is that within a sphere whose radius is about 0.4 of its atom's shortest bond.", "The values with spin–orbit coupling rest on a further run, with no atom moved and the spins started along c. All the others leave it out. A small change in an actinide's spin doesn't show that the coupling matters little.", "A partly filled 5f shell has several states in r²SCAN, and a calculation can end in one that is up to 0.1 eV per atom above the lowest, with another gap and another ranking of the magnetic orders.", "The moments on plutonium are the spins alone, without the orbital moment, which opposes the spin and is usually as large or larger. The real moments on plutonium, and their order, may be quite different, or they may vanish.", "r²SCAN puts the filled 5f levels of plutonium too high and the empty ones too low, so the real gap may be much wider than r²SCAN's, as it was by 1.5 to 2 eV in our tests of three dioxides.", "With spin–orbit coupling a gap in r²SCAN is usually too narrow, so it needn't be nearer the real one than the gap without."], "caution": "Some of these results are doubtful; see the notes after them.", "structure": {"cell": {"a": 5.186, "c": 10.818}, "sites": [["Sr", "2b", 0, 0, 0], ["Al", "2c", "1/3", "2/3", 0.25], ["Pu", "2d", "2/3", "1/3", 0.25], ["O", "12i", 0.0119, 0.3764, 0.151]], "relaxed_in": "r²SCAN", "starting_structure": "a calculated one from the Alexandria database"}, "values": {"magnetic_order": "ferromagnetic", "kind_of_order_is_decided_in_this_method": false, "net_moment_μB_per_formula_unit": 1.0, "magnetisation_T": 0.092, "site_moments_μB": {"Pu": 1.17, "O": -0.06}, "with_spin_orbit": {"sizes_of_spin_moments_μB": {"Pu": 1.07}, "net_spin_moment_μB_per_formula_unit": 0.96}, "without_it_on_the_same_k_points": {"sizes_of_spin_moments_μB": {"Pu": 1.17}, "net_spin_moment_μB_per_formula_unit": 1.0}, "list_of_orders": [{"order": "spins opposed in 2/3 of the Pu–Pu pairs at 5.19 Å and 1/3 at 6.18 Å", "energy_meV_per_magnetic_atom": -0.2}, {"order": "spins opposed in 2/3 of the Pu–Pu pairs at 5.19 Å and half at 6.18 Å", "energy_meV_per_magnetic_atom": -0.2}, {"order": "spins opposed in 2/3 of the Pu–Pu pairs at 5.19 Å and 2/3 at 6.18 Å", "energy_meV_per_magnetic_atom": -0.2}, {"order": "parallel spins", "energy_meV_per_magnetic_atom": 0}]}, "ground_state": {"method": "r²SCAN", "program": "dft", "energy_above_hull_meV_per_atom": 110}, "notes_on_the_results": {"notes": ["By their coarse meshes of k-points, the list's energies can be several meV off.", "The lowest orders that were compared lie within 1 meV per magnetic atom of each other, so in this method the crystal would order only below about 10 K, if at all, unless other pairs of spins couple more strongly.", "The magnetic order is undecided, since the lowest states are too close to rank with confidence. One of them has opposed spins and no net moment, and the values are for another.", "No state is clearly lower than this one, of those found from seven collinear starts. The list's distances and energies, per Pu, are from rougher runs with fewer k-points, on the structure relaxed from parallel spins. With the two compared states relaxed and with the full k-points, the lowest of them lies 0.2 meV per Pu below this state, which is too little to count. The gap depends on the order: in r²SCAN and on the same k-points, another state, with opposed spins and no net moment, has a gap that is 0.09 eV wider. The list leaves out further states, from 0.0 up."]}}